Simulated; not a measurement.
{"formula": "LiZnPS4", "space_group": "I-4", "property": "lattice thermal conductivity", "of": {"temperature_K": 300}, "method": {"name": "the phonons' Boltzmann equation with three-phonon, four-phonon and isotope scattering, and wave-like tunnelling between branches, on forces from r²SCAN", "program": "The DFT code, phono3py 4.13 and FourPhonon 1.3, with our own scripts for the force constants", "known_error": "In our test of r²SCAN near 300 K on 44 crystals that are bonded in three dimensions, it lay typically 13% above single crystals' measured values and 50% above polycrystals', and one in ten was off by a factor of 2."}, "notes": ["The conductivity is a mean over directions, for the perfect lattice as it is at 0 K, whether or not that survives to this temperature.", "The force constants were fitted to the forces in 206 randomly displaced supercells, with Born charges found by perturbation theory with r²SCAN.", "The strongest bonds set the cubic forces' share, which says little of a loosely held atom.", "The carriers' medians are weighted by the heat that each mode carries, and that of the free path needn't be the product of the other two. These medians follow whichever modes still carry the heat, so more scattering can raise them.", "Branches are counted from the lowest at each wavevector.", "The phonons' mesh has 1,694 wavevectors, and a listed mode's share of the heat is that of all its equivalent wavevectors together. The modes nearest Γ also stand for the longer waves that the mesh misses, so their shares, and those of the lowest frequencies, depend on the mesh.", "Tunnelling between branches is in the conductivity, and is left out of the shares of the heat and of the medians.", "Wavevectors q are in the reciprocal axes of the conventional cell.", "The remaining notes are on the crystal's structure and ground state.", "The gap in r²SCAN is typically 20 to 30% too narrow, by our tests."], "structure": {"cell": {"a": 5.772, "c": 8.973}, "sites": [["Li", "2a", 0, 0, 0], ["Zn", "2b", 0, 0, 0.5], ["P", "2c", 0, 0.5, 0.25], ["S", "8g", 0.2095, 0.2764, 0.3659]], "relaxed_in": "r²SCAN", "starting_structure": "a measured one from the Crystallography Open Database"}, "values": {"conductivity_W_per_m_K": 5.0, "conductivity_by_axis_W_per_m_K": {"a": 4.5, "b": 4.5, "c": 6.0}, "isotopically_pure_conductivity_W_per_m_K": 5.1, "conductivity_in_100_nm_grains_W_per_m_K": 2.9, "conductivity_by_axis_within_one_100_nm_grain_W_per_m_K": {"a": 2.7, "b": 2.7, "c": 3.2}, "frequency_below_which_heat_is_carried_in_100_nm_grains_cm-1": {"50%": 54, "90%": 85}, "percent_of_heat_by_the_lowest_three_branches_in_100_nm_grains": 91, "lattice_thermal_diffusivity_mm2_per_s": 3.1, "isochoric_heat_capacity_MJ_per_m3_K": 1.64, "heat_carriers": {"median_free_path_nm": 59, "median_speed_km_per_s": 2.5, "median_lifetime_ps": 21, "percent_of_heat_capacity_that_carries_half_the_heat": 0.93}, "frequency_below_which_heat_is_carried_cm-1": {"50%": 43, "90%": 72}, "percent_of_heat_by_frequency_cm-1": {"0 to 20": 12, "20 to 30": 19, "30 to 40": 14, "40 to 50": 15, "50 to 60": 16, "60 to 70": 11, "70 to 80": 6, "80 to 90": 1, "90 to 100": 1, "over 100": 5}, "percent_of_heat_by_branch": {"1": 38, "2": 33, "3": 24, "4": 1, "5": 1, "6": 1, "7 to 21": 3}, "modes_that_carry_the_most_heat": [{"branch": 3, "at": "q = (0, 0, 1/7)", "equivalent_wavevectors": 2, "frequency_cm-1": 23, "speed_km_per_s": 4.3, "lifetime_ps": 180, "percent_of_heat": 4.3}, {"branch": 3, "at": "q = (1/11, 0, 0)", "equivalent_wavevectors": 4, "frequency_cm-1": 24, "speed_km_per_s": 4.5, "lifetime_ps": 75, "percent_of_heat": 3.6}, {"branch": 3, "at": "q = (1/11, 0, 1/7)", "equivalent_wavevectors": 8, "frequency_cm-1": 37, "speed_km_per_s": 4.7, "lifetime_ps": 31, "percent_of_heat": 2.9}, {"branch": 2, "at": "q = (1/11, 0, 0)", "equivalent_wavevectors": 4, "frequency_cm-1": 16, "speed_km_per_s": 2.9, "lifetime_ps": 140, "percent_of_heat": 2.8}, {"branch": 1, "at": "q = (1/11, 0, 1/7)", "equivalent_wavevectors": 8, "frequency_cm-1": 15, "speed_km_per_s": 2.0, "lifetime_ps": 140, "percent_of_heat": 2.4}, {"branch": 2, "at": "q = (1/11, 0, 1/7)", "equivalent_wavevectors": 8, "frequency_cm-1": 22, "speed_km_per_s": 3.0, "lifetime_ps": 58, "percent_of_heat": 2.2}, {"branch": 1, "at": "q = (1/11, 0, 0)", "equivalent_wavevectors": 4, "frequency_cm-1": 10, "speed_km_per_s": 2.3, "lifetime_ps": 140, "percent_of_heat": 1.8}, {"branch": 1, "at": "q = (1/11, 0, 2/7)", "equivalent_wavevectors": 8, "frequency_cm-1": 28, "speed_km_per_s": 3.0, "lifetime_ps": 57, "percent_of_heat": 1.6}], "heat_capacity_weighted_anharmonic_linewidth_percent_of_frequency": 1.9, "cubic_forces_at_classical_thermal_displacements_percent_of_harmonic": 17, "four_phonon_percent_of_heat_carrying_phonons_scattering": 13, "tunnelling_percent_of_conductivity": 2}, "ground_state": {"method": "r²SCAN", "program": "dft", "energy_above_hull_meV_per_atom": 0, "magnetic_order": "none"}, "notes_on_the_results": {"notes": ["The conductivity would be 16% higher without four-phonon scattering, and unchanged in the relaxation-time approximation.", "Our own correction for the longest sound waves, which phono3py's mesh samples poorly, gives 12% of the conductivity.", "The grains' walls are taken to scatter every phonon. The conductivity in grains includes 0.10 W/(m K) of tunnelling, which was calculated again with the walls' scattering added to the modes' widths. The values by axis within one grain include tunnelling.", "By the fitted force constants, the lowest optical mode at Γ is 88 cm⁻¹, with 78% of its kinetic energy on S and 18% on Zn; and the lowest mode of the waves that double the cell, at q = (1/2, 0, 1/2), is 46 cm⁻¹, with 49% of its kinetic energy on S and 38% on Zn. A mode can be low because its atoms are heavy, so these shares needn't show which atom is held most loosely.", "A separate calculation of its harmonic spectrum, by frozen waves, found no imaginary mode at its own wavevectors."]}, "run_times": {"this_property": ["Drawing of randomly displaced supercells: 2 s on 4 vCPUs (AMD EPYC).", "r²SCAN single point, 180 runs: from 8 s (21 atoms, 12 k-points) to 22 s (35 atoms, 9 k-points) on 4 vCPUs (AMD EPYC), summing to 43 min.", "r²SCAN single point, 30 runs: from 6 s (21 atoms, 32 k-points) to 10 s (35 atoms, 12 k-points) on 16 vCPUs (AMD EPYC), summing to 3.9 min.", "r²SCAN DFPT permittivity and Born charges with their ground state (7 atoms, 4×4×4 k-mesh, further k-points of its own for the field's response): 20 s on 4 vCPUs (AMD EPYC).", "phono3py and FourPhonon, phonon Boltzmann transport with three-phonon scattering and randomly sampled four-phonon processes, after a fit of force constants to given forces (7 atoms, 1,694 three-phonon q-points): 3.4 min on 16 vCPUs (AMD EPYC).", "Together these used 4.8 vCPU-hours."]}}